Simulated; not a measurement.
{"formula": "RbAu4In6", "space_group": "P-6m2", "property": "Mössbauer parameters", "of": {"nucleus": "197Au"}, "method": {"name": "r²SCAN", "program": "dft", "known_error": "Those of linear gold(I) were 11 to 38% too small, and those of square-planar gold(III) up to 1.9 mm/s off, most of all where the measured one is near zero."}, "notes": ["Spin–orbit coupling is left out, which can move the gradients at and beside Au and In. In our tests it moved some heavy elements' by next to nothing, and Bi's in Bi₂Se₃ by over half.", "The line was fitted to shifts from −1.47 to +2.45 mm/s, so one outside that range may be further off."], "caution": "Some of these results are doubtful; see the notes after them.", "structure": {"cell": {"a": 8.13, "c": 4.536}, "sites": [["Rb", "1a", 0, 0, 0], ["Au", "1c", "1/3", "2/3", 0], ["Au", "3k", 0.7944, 0.2056, 0.5], ["In", "3j", 0.535, 0.465, 0], ["In", "3k", 0.1974, 0.8026, 0.5]], "relaxed_in": "r²SCAN", "starting_structure": "a measured one from the Crystallography Open Database"}, "values": {"sites": {"Au1": {"isomer_shift_mm_per_s": null, "quadrupole_splitting_mm_per_s": -0.26, "Vzz_1e21_V_per_m2": -2.43, "asymmetry": 0, "Vzz_axis": "along c"}, "Au2": {"isomer_shift_mm_per_s": null, "quadrupole_splitting_mm_per_s": 0.35}}}, "ground_state": {"method": "r²SCAN", "program": "dft", "energy_above_hull_meV_per_atom": 4, "magnetic_order": "none"}, "notes_on_the_results": {"notes": ["The parameters are for atoms at rest. Velocities are for the γ ray of 77.3 keV. The splitting has the sign of eQVzz, for the ground level's tabulated quadrupole moment Q of +547 mb (Stone, IAEA, INDC(NDS)-0833, 2021). A site's number counts its element's sites in the structure's order.", "At Au1 the isomer shift comes out as +3.54 mm/s.", "At Au1, a coarser mesh of k-points changes the quadrupole splitting by 0.05 mm/s.", "At Au2 the isomer shift comes out as +3.24 mm/s.", "At Au2, a coarser mesh of k-points changes the quadrupole splitting by 0.12 mm/s.", "So its gradient, in 10²¹ V/m², isn't given as a value: Vzz = +2.89 at right angles to c and η = 0.96.", "By Löwdin's projections in the DFT code, Au1's d orbitals hold 9.59 electrons, and dxy + dx²−y² − (dxz + dyz)/2 − dz² is +0.01, with z along the axis of Vzz; Au2's d orbitals hold 9.68 electrons, and dxy + dx²−y² − (dxz + dyz)/2 − dz² is −0.05, with z along the axis of Vzz. These counts move charge from anions to cations, so they compare only between sites with like neighbours, and to about 0.03 electron. A positive imbalance makes Vzz more positive, but uneven p orbitals, which aren't counted, often outweigh it.", "The isomer shift is against a source in Pt, from the density at the nucleus by a straight line that is fitted to the measured shifts of 12 sites. It misses those by nearly a fifth of their range, so the shift isn't given as a value."]}, "run_times": {"this_property": ["r²SCAN single point with electric field gradients (11 atoms, 896 k-points): 66 s on 4 vCPUs (Intel Xeon).", "r²SCAN single point with electric field gradients on a coarser k-mesh as a check (11 atoms, 396 k-points): 12 s on 4 vCPUs (AMD EPYC).", "r²SCAN single point (11 atoms, 396 k-points): 46 s on 4 vCPUs (AMD EPYC).", "Together these used 8.3 vCPU-minutes."]}}